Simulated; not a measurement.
{"formula": "YRhAl", "space_group": "Pnma", "property": "relaxed structure and formation energy", "method": {"name": "r²SCAN", "program": "dft", "known_error": "On alloys and other crystals with few anions or none in our tests, it missed measured formation enthalpies by 0.05 eV per atom and volumes by 1.5% on average. Its competing phases and elements may have used any of our builds. Put on one zero, their energies agreed within 0.13 meV per atom in nine of ten, but about one magnetic run in fifty ended in another state."}, "notes": ["A learned potential took the relaxation's first steps, and DFT finished it. No distortion of lower symmetry was looked for, except any that an order of spins or orbitals brings, so the crystal may be unstable against one.", "The hull is built from a list of measured and predicted phases of these elements, in the same method. Most of those were relaxed by a learned potential and then loosely by DFT, which in a few left the potential's cell as it was.", "In our tests the cohesive energies of 22 transition metals missed by 0.4 eV per atom on average, and a compound carries its elements' errors in proportion.", "The states at the Fermi level are averaged over about 0.1 eV.", "A label such as Y1 counts that element's sites, in the structure's order.", "The formation energy is relative to hcp Y (ferromagnetic in r²SCAN, unlike the real metal; the moments lower that metal by about 40 meV per Y atom), fcc Rh and fcc Al."], "structure": {"cell": {"a": 6.935, "b": 4.203, "c": 15.687}, "sites": [["Y", "4c", 0.0298, 0.25, 0.2189], ["Y", "4c", 0.157, 0.25, 0.4394], ["Rh", "4c", 0.23, 0.25, 0.0693], ["Rh", "4c", 0.263, 0.25, 0.8154], ["Al", "4c", 0.0044, 0.25, 0.938], ["Al", "4c", 0.1412, 0.25, 0.6481]], "relaxed_in": "r²SCAN", "before_relaxation": {"source": "a guess, made by putting other elements into another crystal's structure, and relaxing or resizing it with learned potentials", "space_group": "Pnma", "cell": {"a": 7.016, "b": 4.172, "c": 15.67}, "sites": [["Y", "4c", 0.0253, 0.25, 0.22], ["Y", "4c", 0.1566, 0.25, 0.4401], ["Rh", "4c", 0.2273, 0.25, 0.0696], ["Rh", "4c", 0.2659, 0.25, 0.8168], ["Al", "4c", 0.0053, 0.25, 0.937], ["Al", "4c", 0.1452, 0.25, 0.6494]]}}, "values": {"formation_energy_eV_per_atom": -0.939, "energy_above_hull_meV_per_atom": 17, "cohesive_energy_eV_per_atom": 5.32, "band_gap_eV": 0.0, "states_at_fermi_level_per_eV_per_atom": 0.47, "unenhanced_sommerfeld_coefficient_mJ_per_K2_per_mol_of_atoms": 1.12, "density_g_per_cm3": 6.36, "volume_Å3_per_atom": 19.05, "magnetic_order": "none", "dimensions_of_bonding": 3, "is_polar": false, "nearest_neighbours_Å": {"Rh–Al": 2.59, "Y–Rh": 2.73}, "neighbours": {"Y1": "5 Rh (1 at 2.73, 2 at 2.96 and 2 at 2.97 Å), 6 Al (2 at 3.19, 2 at 3.25 and 2 at 3.29 Å) and 4 Y (1 at 3.57, 1 at 3.58 and 2 at 3.60 Å)", "Y2": "5 Rh (2 at 2.92, 1 at 2.96 and 2 at 3.03 Å), 6 Al at 3.08 to 3.28 Å and 4 Y (3 at 3.57 and 1 at 3.58 Å)", "Rh1": "5 Al (1 at 2.59, 2 at 2.60 and 2 at 2.66 Å) and 4 Y (1 at 2.73, 1 at 2.96 and 2 at 3.03 Å)", "Rh2": "3 Al (1 at 2.63, 1 at 2.68 and 1 at 2.76 Å) and 6 Y (2 at 2.92, 2 at 2.96 and 2 at 2.97 Å)", "Al1": "4 Rh (1 at 2.59, 1 at 2.63 and 2 at 2.66 Å), 3 Al at 2.86 Å and 5 Y (1 at 3.08, 2 at 3.15 and 2 at 3.25 Å) [distorted cuboctahedron]", "Al2": "4 Rh (2 at 2.60, 1 at 2.68 and 1 at 2.76 Å), 1 Al at 2.86 Å and 7 Y at 3.19 to 3.29 Å"}, "shortest_distances_of_other_pairs_Å": {"Rh–Rh": 3.99}, "lowest_mixture_of_other_formulas": [{"formula": "Y2Rh2Al3", "space_group": "C2/m", "share_of_atoms": 0.583, "formation_energy_eV_per_atom": -0.9, "structure_is_from": "Alexandria"}, {"formula": "Y2Rh2Al", "space_group": "Immm", "share_of_atoms": 0.417, "formation_energy_eV_per_atom": -0.943, "structure_is_from": "Alexandria"}], "energy_above_that_mixture_meV_per_atom": -21}, "notes_on_the_results": {"notes": ["The crystal lies 17 meV per atom above another structure of this formula, one built by analogy with a form of HoRhAl, in space group Pnma too but with its atoms arranged differently. That structure has a formation energy of −0.956 eV per atom and 19.1 Å³ per atom, and is listed with 12 atoms in its primitive cell. On its own mesh of k-points, that structure's gap is zero in r²SCAN.", "The relaxed crystal is itself among the listed phases, one built by analogy with a form of CeRhAl.", "No lower state came from starting with parallel or opposed spins."]}, "run_times": {"relaxation_and_ground_state": ["The learned potential PET-MAD, first guess at the structure, which DFT may not use (24 atoms): 12 s on 4 vCPUs (Intel Xeon).", "r²SCAN single point, 2 runs (24 atoms): 30 s (80 k-points, light settings) and 41 s (24 k-points, spin-polarised) on 4 vCPUs (Intel Xeon).", "r²SCAN single point, 11 runs: from 9 s (24 atoms, 80 k-points, spin-polarised, light settings) to 1.7 min (48 atoms, 48 k-points, spin-polarised, light settings) on 16 vCPUs, summing to 6.2 min.", "r²SCAN relaxation (24 atoms, 100 k-points, 5 steps): 40 s on 16 vCPUs (Intel Xeon).", "r²SCAN single point with band energies (24 atoms, 112 k-points, bands at 126 k-points): 53 s on 16 vCPUs (Intel Xeon).", "Together these used 2.2 vCPU-hours."]}}